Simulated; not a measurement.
{"formula": "BaSrHfSnO6", "space_group": "F-43m", "property": "orbital make-up of the electronic states", "method": {"name": "r²SCAN, with Löwdin's projections of the states", "program": "our DFT code", "known_error": "In our tests on 61 crystals, our DFT code and VASP agreed within 0.05 eV on a centre and 1 point on a share nine times in ten, but another choice of orbitals often changes a share by 10 to 60% of itself, and typically moves a centre by 0.1 eV, or by 0.3 for an early metal's d and 0.7 for a metal's p."}, "notes": ["Our DFT code projects the states on free atoms' orbitals, made orthogonal by Löwdin's method, and our own script averages over energy, so counts and shares are approximate.", "A shell's centre is the mean energy of the middle 80% of its filled states, over all its element's atoms, and its marks are the means around their 10% and 90% points. Its count includes its share of the bonds, so a formally empty shell has one too.", "What a shell has below the lowest energy that is counted, as in the 2s bands of N, O and F, is left out, so its count can be short.", "Energies are from the valence-band top, and states are counted down to −12 eV, or −17 for Ba 5p and Sn 5s. A shell may have gaps between its marks, so its centre is a mean and needn't be a level. Weight in a distant band can pull a mark far out, and the centre too.", "The shares of the highest filled and the lowest empty state are means over any states that are degenerate with them. Those within 0.3 eV can differ, since a flatter band nearby can outweigh that state.", "The empty d shells of Ba and Sr are projected on for the shares, and not for the counts.", "The d shells of Ba and Sr are wide enough to take in part of the neighbours' states, so their weight in the filled states can be too high.", "These states are calculated without spin–orbit coupling, which would split Ba 5p, Hf 5d and Sn 5p.", "The remaining notes are on the crystal's structure and ground state.", "The gap in r²SCAN is typically 20 to 30% too narrow, by our tests."], "caution": "Some of these results are doubtful; see the notes after them.", "values": {"filled_shells": {"Ba 5p": {"electrons_per_atom": 5.9, "centre_eV": -10.34, "lower_mark_eV": -10.5, "upper_mark_eV": -9.0}, "Hf 5d": {"electrons_per_atom": 1.8, "centre_eV": -2.86, "lower_mark_eV": -4.9, "upper_mark_eV": -1.7}, "Sn 5s": {"electrons_per_atom": 0.6, "centre_eV": -6.3, "lower_mark_eV": -6.6, "upper_mark_eV": -5.6}, "Sn 5p": {"electrons_per_atom": 0.9, "centre_eV": -3.79, "lower_mark_eV": -4.7, "upper_mark_eV": -2.1}, "O 2p": {"electrons_per_atom": 5.1, "centre_eV": -1.79, "lower_mark_eV": -4.3, "upper_mark_eV": -0.5}}, "shares_within_0.3_eV_of_the_valence_band_top_percent": {"O 2p": 97, "Sr 4d": 1, "Ba 5d": 1, "the rest": 1}, "shares_within_0.3_eV_of_the_conduction_band_bottom_percent": {"Sn 5s": 22, "O 2p": 13, "the rest": 64}, "shares_of_the_highest_filled_state_percent": {"O 2p": 99, "the rest": 1}, "shares_of_the_lowest_empty_state_percent": {"Sn 5s": 22, "O 2p": 10, "the rest": 68}}, "structure": {"cell": {"a": 8.242}, "sites": [["Ba", "4a", 0, 0, 0], ["Sr", "4b", 0.5, 0.5, 0.5], ["Hf", "4c", 0.25, 0.25, 0.25], ["Sn", "4d", 0.75, 0.75, 0.75], ["O", "24g", -0.0008, 0.25, 0.25]], "relaxed_in": "r²SCAN", "starting_structure": "a calculated one from the Materials Project"}, "ground_state": {"method": "r²SCAN", "program": "our DFT code", "energy_above_hull_meV_per_atom": 19, "magnetic_order": "none"}, "notes_on_the_results": {"notes": ["The highest energy at which Ba 5p holds most of the states is −10.09 eV, and the next band begins 0.25 eV above that.", "The rest of the states lies in shells that aren't named, such as most elements' outer s, or in no orbital, as between the atoms. At the conduction-band bottom it is so large that the named shells are a poor description. Most metals' empty p shells aren't projected on, so their neighbours' counts and shares take in part of that weight."]}, "run_times": {"this_property": ["Our DFT code, r²SCAN single point with density of states, 2 runs (10 atoms, 6×6×6 k-mesh, 12×12×12 k-mesh for the density of states): 9 to 11 s each on 16 vCPUs (AMD EPYC).", "Of these, the runs added for the analysis of the shells (methods run: r²SCAN) used 2.9 vCPU-minutes.", "Of these, the runs added for the analysis of the band edges (methods run: r²SCAN) used 2.4 vCPU-minutes.", "A calculation may also rest on runs that weren't added for it."]}}